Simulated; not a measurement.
{"formula": "NaAgSnCl4", "space_group": "Imma", "property": "electric field gradients and quadrupole couplings", "method": {"name": "r²SCAN+rVV10", "program": "dft", "known_error": "In our tests on 74 crystals, 83 quadrupole couplings of various elements lay typically 10% from the measured ones, and within 25% four times in five, though small ones can be far off."}, "notes": ["The gradients are for atoms at rest. Vzz is the tensor's principal value of largest size. A coupling is the size of eQVzz/h, for the isotope's tabulated quadrupole moment Q (Stone, IAEA, INDC(NDS)-0833, 2021). A site's number counts its element's sites in the structure's order.", "Spin–orbit coupling is left out, which can move the gradients at and beside Sn. In our tests it moved some heavy elements' by next to nothing, and Bi's in Bi₂Se₃ by over half.", "The remaining notes are on the crystal's structure and ground state.", "r²SCAN+rVV10 puts Cu's and Ag's filled d levels too high, so such a compound's gap is typically 1 to 2 eV too narrow, and can close."], "caution": "Some of these results are doubtful; see the notes after them.", "structure": {"cell": {"a": 7.913, "b": 8.373, "c": 11.255}, "sites": [["Na", "4c", 0.25, 0.25, 0.25], ["Ag", "4e", 0, 0.25, 0.6527], ["Sn", "4a", 0, 0, 0], ["Cl", "8h", 0, 0.0216, 0.2491], ["Cl", "8i", 0.2461, 0.25, 0.001]], "relaxed_in": "r²SCAN+rVV10", "starting_structure": "a calculated one from the Alexandria database"}, "values": {"sites": {"Na": {"Vzz_1e21_V_per_m2": 0.3, "asymmetry": 0.22, "isotope": "23Na", "quadrupole_coupling_size_MHz": 0.756, "highest_NQR_line_MHz": 0.381}, "Ag": {"Vzz_1e21_V_per_m2": -5.11, "asymmetry": 0.38}, "Sn": {"Vzz_1e21_V_per_m2": -3.69, "asymmetry": 0.69}, "Cl1": {"Vzz_1e21_V_per_m2": 6.26, "asymmetry": 0.84, "Vzz_axis": "at 19° to its shortest bond (to Ag)", "isotope": "35Cl", "quadrupole_coupling_size_MHz": 12.4, "highest_NQR_line_MHz": 6.88}, "Cl2": {"Vzz_1e21_V_per_m2": -4.87, "asymmetry": 0.86, "Vzz_axis": "at 73° to its shortest bond (to Ag)", "isotope": "35Cl", "quadrupole_coupling_size_MHz": 9.62, "highest_NQR_line_MHz": 5.37}}}, "ground_state": {"method": "r²SCAN+rVV10", "program": "dft", "energy_above_hull_meV_per_atom": 62, "magnetic_order": "none"}, "notes_on_the_results": {"notes": ["By Löwdin's projections, Cl1's p orbital along the axis of Vzz holds 1.81 electrons, and the two across it 1.90 each on average; Cl2's p orbital along the axis of Vzz holds 1.91 electrons, and the two across it 1.81 each on average. These counts move charge from anions to cations, so they compare only between sites with like neighbours, and to about 0.03 electron. In our tests an imbalance of under 0.2 electron followed the gradient poorly.", "Where the asymmetry is near 1, Vzz's sign and axis say little."]}, "run_times": {"this_property": ["r²SCAN+rVV10 single point with electric field gradients (14 atoms, 5×5×5 k-mesh): 9 s on 16 vCPUs (Intel Xeon).", "r²SCAN+rVV10 single point (14 atoms, 5×5×5 k-mesh): 10 s on 16 vCPUs (Intel Xeon).", "Together these used 5.1 vCPU-minutes."]}}